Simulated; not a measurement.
{"series": "the P vacancy in a stack of In₀.₅Ga₀.₅As on InP(001), by its depth at interface 1, the (001) interface of In₀.₅Ga₀.₅As under InP", "what_changes": "its depth, and with it the local bonds and strain, and the potential of any built-in field, which in a glass is an accident of this small cell", "about": "These values are gathered from the members' own records, and the series may have further members that aren't given here. A pair of members is compared in the methods that have both. The methods disagree on it if two put it in opposite orders, each by more than any stated margin, and it's otherwise too close to tell if one is within that margin. Signs are counted likewise. A percentage is null where the mean size is within the margin. Agreement between methods doesn't show that they're right.", "quantities": [{"quantity": "the level +3/+2, in eV over the valence edge of In₀.₅Ga₀.₅As", "methods_and_checks": ["Plane-wave PAW DFT, with waves that fade out about a cutoff of 510 eV and end at 561, the one k-point (¼, ¼, ¼) and 0.01 eV of Gaussian smearing. The meta-GGA r²SCAN and the screened hybrid HSE06 each relaxed all the atoms, at a fixed lattice. Each cell is a periodic stack of 200 to 350 atoms or so, and a charge's images are corrected for in a model of layered dielectrics. Each charge has the lowest form that a search found near that site with the charge kept at the defect. Where a level lies outside the stack's gap, one of its charges is only metastable, and may lie several eV over a form that gives its carrier to the bands. A layer's band edges are calculated apart, in the same functional on a k-mesh, and lined up by the potential at its inner atoms. They are the bulk material's, and lack a thin layer's confinement, though a monolayer's are those of the lone sheet. A crystal's have r²SCAN's shift from spin–orbit coupling, which nothing else has, and a glass's lie in the tails of its bands. Against 10 measured levels of dangling bonds at Si and SiC under SiO₂, HSE06 was 0.58 eV off on average (28% of the gap). That failed our check, as it did no better between like cases than predicting no change. On Si its +1/0 levels were on average 0.31 eV too low (28%), and its 0/−1 levels 0.13 eV too high (12%). On SiC those of a C adatom over a second-layer C, which may not be the measured centre, were 2.01 eV too high (62%). Against 46 measured levels of main-group defects in bulk crystals, placed in the middle of such stacks' channels, HSE06 gave a value for 43, and was 0.13 eV off on average (7% of the gap). That missed our marks, but beat predicting no change between like cases. Against 24 measured levels of transition metals placed likewise, HSE06 was 0.18 eV off on average (13% of the gap). That passed our check. Against 7 measured valence offsets of heterojunctions, HSE06 was 0.12 eV off on average (23% of their size). That missed our marks, but beat predicting no change between like cases. HSE06's isotropic hyperfine couplings were a median of 22% from 9 measured ones. That missed our marks, but beat predicting no change between like cases."], "members": [{"member": "2.3 Å into the InP from interface 1, the (001) interface of In₀.₅Ga₀.₅As under InP (at P114, which was bonded to four In)", "note": "In HSE06 these two charges are never the lowest together.", "HSE06": -0.01, "HISS": 0.14, "TASK": -0.23}, {"member": "5.2 Å into the InP from interface 1, the (001) interface of In₀.₅Ga₀.₅As under InP (at P130, which was bonded to four In)", "note": "In HSE06 these two charges are never the lowest together.", "HSE06": -0.04, "HISS": 0.1, "TASK": -0.24, "r²SCAN": -0.31}]}, {"quantity": "the level +3/+1, in eV over the valence edge of In₀.₅Ga₀.₅As", "methods_and_checks": ["Plane-wave PAW DFT, with waves that fade out about a cutoff of 510 eV and end at 561, the one k-point (¼, ¼, ¼) and 0.01 eV of Gaussian smearing. The meta-GGA r²SCAN and the screened hybrid HSE06 each relaxed all the atoms, at a fixed lattice. Each cell is a periodic stack of 200 to 350 atoms or so, and a charge's images are corrected for in a model of layered dielectrics. Each charge has the lowest form that a search found near that site with the charge kept at the defect. Where a level lies outside the stack's gap, one of its charges is only metastable, and may lie several eV over a form that gives its carrier to the bands. A layer's band edges are calculated apart, in the same functional on a k-mesh, and lined up by the potential at its inner atoms. They are the bulk material's, and lack a thin layer's confinement, though a monolayer's are those of the lone sheet. A crystal's have r²SCAN's shift from spin–orbit coupling, which nothing else has, and a glass's lie in the tails of its bands. Against 10 measured levels of dangling bonds at Si and SiC under SiO₂, HSE06 was 0.58 eV off on average (28% of the gap). That failed our check, as it did no better between like cases than predicting no change. On Si its +1/0 levels were on average 0.31 eV too low (28%), and its 0/−1 levels 0.13 eV too high (12%). On SiC those of a C adatom over a second-layer C, which may not be the measured centre, were 2.01 eV too high (62%). Against 46 measured levels of main-group defects in bulk crystals, placed in the middle of such stacks' channels, HSE06 gave a value for 43, and was 0.13 eV off on average (7% of the gap). That missed our marks, but beat predicting no change between like cases. Against 24 measured levels of transition metals placed likewise, HSE06 was 0.18 eV off on average (13% of the gap). That passed our check. Against 7 measured valence offsets of heterojunctions, HSE06 was 0.12 eV off on average (23% of their size). That missed our marks, but beat predicting no change between like cases. HSE06's isotropic hyperfine couplings were a median of 22% from 9 measured ones. That missed our marks, but beat predicting no change between like cases."], "members": [{"member": "2.3 Å into the InP from interface 1, the (001) interface of In₀.₅Ga₀.₅As under InP (at P114, which was bonded to four In)", "HSE06": -0.24, "HISS": -0.05, "TASK": -0.5, "r²SCAN": -0.49}, {"member": "5.2 Å into the InP from interface 1, the (001) interface of In₀.₅Ga₀.₅As under InP (at P130, which was bonded to four In)", "HSE06": -0.24, "HISS": -0.05, "TASK": -0.48, "r²SCAN": -0.49}], "agreement": {"margin": 0.05, "HISS against HSE06": {"on_each_member's_sign": {"agree": 0, "disagree": 0, "too_close_to_tell": 2}, "on_each_pair's_order": {"agree": 0, "disagree": 0, "too_close_to_tell": 1}, "mean_difference": 0.19, "mean_absolute_difference_as_percent_of_the_mean_size": 79.2, "mean_absolute_difference_in_changes_between_members_as_percent_of_their_mean_size": null}, "TASK against HSE06": {"on_each_member's_sign": {"agree": 2, "disagree": 0}, "on_each_pair's_order": {"agree": 0, "disagree": 0, "too_close_to_tell": 1}, "mean_difference": -0.25, "mean_absolute_difference_as_percent_of_the_mean_size": 104.2, "mean_absolute_difference_in_changes_between_members_as_percent_of_their_mean_size": null}, "r²SCAN against HSE06": {"on_each_member's_sign": {"agree": 2, "disagree": 0}, "on_each_pair's_order": {"agree": 0, "disagree": 0, "too_close_to_tell": 1}, "mean_difference": -0.25, "mean_absolute_difference_as_percent_of_the_mean_size": 104.2, "mean_absolute_difference_in_changes_between_members_as_percent_of_their_mean_size": null}}}, {"quantity": "the level +2/+1, in eV over the valence edge of In₀.₅Ga₀.₅As", "methods_and_checks": ["Plane-wave PAW DFT, with waves that fade out about a cutoff of 510 eV and end at 561, the one k-point (¼, ¼, ¼) and 0.01 eV of Gaussian smearing. The meta-GGA r²SCAN and the screened hybrid HSE06 each relaxed all the atoms, at a fixed lattice. Each cell is a periodic stack of 200 to 350 atoms or so, and a charge's images are corrected for in a model of layered dielectrics. Each charge has the lowest form that a search found near that site with the charge kept at the defect. Where a level lies outside the stack's gap, one of its charges is only metastable, and may lie several eV over a form that gives its carrier to the bands. A layer's band edges are calculated apart, in the same functional on a k-mesh, and lined up by the potential at its inner atoms. They are the bulk material's, and lack a thin layer's confinement, though a monolayer's are those of the lone sheet. A crystal's have r²SCAN's shift from spin–orbit coupling, which nothing else has, and a glass's lie in the tails of its bands. Against 10 measured levels of dangling bonds at Si and SiC under SiO₂, HSE06 was 0.58 eV off on average (28% of the gap). That failed our check, as it did no better between like cases than predicting no change. On Si its +1/0 levels were on average 0.31 eV too low (28%), and its 0/−1 levels 0.13 eV too high (12%). On SiC those of a C adatom over a second-layer C, which may not be the measured centre, were 2.01 eV too high (62%). Against 46 measured levels of main-group defects in bulk crystals, placed in the middle of such stacks' channels, HSE06 gave a value for 43, and was 0.13 eV off on average (7% of the gap). That missed our marks, but beat predicting no change between like cases. Against 24 measured levels of transition metals placed likewise, HSE06 was 0.18 eV off on average (13% of the gap). That passed our check. Against 7 measured valence offsets of heterojunctions, HSE06 was 0.12 eV off on average (23% of their size). That missed our marks, but beat predicting no change between like cases. HSE06's isotropic hyperfine couplings were a median of 22% from 9 measured ones. That missed our marks, but beat predicting no change between like cases."], "members": [{"member": "2.3 Å into the InP from interface 1, the (001) interface of In₀.₅Ga₀.₅As under InP (at P114, which was bonded to four In)", "note": "In HSE06 these two charges are never the lowest together.", "HSE06": -0.48, "HISS": -0.24, "r²SCAN": -0.7}, {"member": "5.2 Å into the InP from interface 1, the (001) interface of In₀.₅Ga₀.₅As under InP (at P130, which was bonded to four In)", "note": "In HSE06 these two charges are never the lowest together.", "HSE06": -0.44, "HISS": -0.21, "TASK": -0.72, "r²SCAN": -0.66}]}, {"quantity": "the level +1/0, in eV over the valence edge of In₀.₅Ga₀.₅As", "methods_and_checks": ["Plane-wave PAW DFT, with waves that fade out about a cutoff of 510 eV and end at 561, the one k-point (¼, ¼, ¼) and 0.01 eV of Gaussian smearing. The meta-GGA r²SCAN and the screened hybrid HSE06 each relaxed all the atoms, at a fixed lattice. Each cell is a periodic stack of 200 to 350 atoms or so, and a charge's images are corrected for in a model of layered dielectrics. Each charge has the lowest form that a search found near that site with the charge kept at the defect. Where a level lies outside the stack's gap, one of its charges is only metastable, and may lie several eV over a form that gives its carrier to the bands. A layer's band edges are calculated apart, in the same functional on a k-mesh, and lined up by the potential at its inner atoms. They are the bulk material's, and lack a thin layer's confinement, though a monolayer's are those of the lone sheet. A crystal's have r²SCAN's shift from spin–orbit coupling, which nothing else has, and a glass's lie in the tails of its bands. Against 10 measured levels of dangling bonds at Si and SiC under SiO₂, HSE06 was 0.58 eV off on average (28% of the gap). That failed our check, as it did no better between like cases than predicting no change. On Si its +1/0 levels were on average 0.31 eV too low (28%), and its 0/−1 levels 0.13 eV too high (12%). On SiC those of a C adatom over a second-layer C, which may not be the measured centre, were 2.01 eV too high (62%). Against 46 measured levels of main-group defects in bulk crystals, placed in the middle of such stacks' channels, HSE06 gave a value for 43, and was 0.13 eV off on average (7% of the gap). That missed our marks, but beat predicting no change between like cases. Against 24 measured levels of transition metals placed likewise, HSE06 was 0.18 eV off on average (13% of the gap). That passed our check. Against 7 measured valence offsets of heterojunctions, HSE06 was 0.12 eV off on average (23% of their size). That missed our marks, but beat predicting no change between like cases. HSE06's isotropic hyperfine couplings were a median of 22% from 9 measured ones. That missed our marks, but beat predicting no change between like cases."], "members": [{"member": "2.3 Å into the InP from interface 1, the (001) interface of In₀.₅Ga₀.₅As under InP (at P114, which was bonded to four In)", "note": "In HSE06 these two charges are never the lowest together.", "HSE06": 0.67, "HISS": 0.89, "TASK": 0.54, "r²SCAN": 0.39}, {"member": "5.2 Å into the InP from interface 1, the (001) interface of In₀.₅Ga₀.₅As under InP (at P130, which was bonded to four In)", "note": "In HSE06 these two charges are never the lowest together.", "HSE06": 0.69, "HISS": 0.9, "TASK": 0.54, "r²SCAN": 0.41}, {"member": "8.2 Å into the InP from interface 1, the (001) interface of In₀.₅Ga₀.₅As under InP (at P146, which was bonded to four In)", "note": "In HSE06 these two charges are never the lowest together.", "HSE06": 0.68, "HISS": 0.9, "TASK": 0.53, "r²SCAN": 0.4}], "agreement": {"margin": 0.05, "HISS against HSE06": {"on_each_member's_sign": {"agree": 3, "disagree": 0}, "on_each_pair's_order": {"agree": 0, "disagree": 0, "too_close_to_tell": 3}, "mean_difference": 0.217, "mean_absolute_difference_as_percent_of_the_mean_size": 31.9, "mean_absolute_difference_in_changes_between_members_as_percent_of_their_mean_size": null}, "TASK against HSE06": {"on_each_member's_sign": {"agree": 3, "disagree": 0}, "on_each_pair's_order": {"agree": 0, "disagree": 0, "too_close_to_tell": 3}, "mean_difference": -0.143, "mean_absolute_difference_as_percent_of_the_mean_size": 21.1, "mean_absolute_difference_in_changes_between_members_as_percent_of_their_mean_size": null}, "r²SCAN against HSE06": {"on_each_member's_sign": {"agree": 3, "disagree": 0}, "on_each_pair's_order": {"agree": 0, "disagree": 0, "too_close_to_tell": 3}, "mean_absolute_difference_as_percent_of_the_mean_size": 41.2, "mean_absolute_difference_in_changes_between_members_as_percent_of_their_mean_size": null}}}, {"quantity": "the level +1/−1, in eV over the valence edge of In₀.₅Ga₀.₅As", "methods_and_checks": ["Plane-wave PAW DFT, with waves that fade out about a cutoff of 510 eV and end at 561, the one k-point (¼, ¼, ¼) and 0.01 eV of Gaussian smearing. The meta-GGA r²SCAN and the screened hybrid HSE06 each relaxed all the atoms, at a fixed lattice. Each cell is a periodic stack of 200 to 350 atoms or so, and a charge's images are corrected for in a model of layered dielectrics. Each charge has the lowest form that a search found near that site with the charge kept at the defect. Where a level lies outside the stack's gap, one of its charges is only metastable, and may lie several eV over a form that gives its carrier to the bands. A layer's band edges are calculated apart, in the same functional on a k-mesh, and lined up by the potential at its inner atoms. They are the bulk material's, and lack a thin layer's confinement, though a monolayer's are those of the lone sheet. A crystal's have r²SCAN's shift from spin–orbit coupling, which nothing else has, and a glass's lie in the tails of its bands. Against 10 measured levels of dangling bonds at Si and SiC under SiO₂, HSE06 was 0.58 eV off on average (28% of the gap). That failed our check, as it did no better between like cases than predicting no change. On Si its +1/0 levels were on average 0.31 eV too low (28%), and its 0/−1 levels 0.13 eV too high (12%). On SiC those of a C adatom over a second-layer C, which may not be the measured centre, were 2.01 eV too high (62%). Against 46 measured levels of main-group defects in bulk crystals, placed in the middle of such stacks' channels, HSE06 gave a value for 43, and was 0.13 eV off on average (7% of the gap). That missed our marks, but beat predicting no change between like cases. Against 24 measured levels of transition metals placed likewise, HSE06 was 0.18 eV off on average (13% of the gap). That passed our check. Against 7 measured valence offsets of heterojunctions, HSE06 was 0.12 eV off on average (23% of their size). That missed our marks, but beat predicting no change between like cases. HSE06's isotropic hyperfine couplings were a median of 22% from 9 measured ones. That missed our marks, but beat predicting no change between like cases."], "members": [{"member": "2.3 Å into the InP from interface 1, the (001) interface of In₀.₅Ga₀.₅As under InP (at P114, which was bonded to four In)", "HSE06": 0.59, "HISS": 0.82, "TASK": 0.46, "r²SCAN": 0.34}, {"member": "5.2 Å into the InP from interface 1, the (001) interface of In₀.₅Ga₀.₅As under InP (at P130, which was bonded to four In)", "HSE06": 0.59, "HISS": 0.82, "TASK": 0.45, "r²SCAN": 0.34}, {"member": "8.2 Å into the InP from interface 1, the (001) interface of In₀.₅Ga₀.₅As under InP (at P146, which was bonded to four In)", "HSE06": 0.58, "HISS": 0.82, "TASK": 0.44, "r²SCAN": 0.33}], "agreement": {"margin": 0.05, "HISS against HSE06": {"on_each_member's_sign": {"agree": 3, "disagree": 0}, "on_each_pair's_order": {"agree": 0, "disagree": 0, "too_close_to_tell": 3}, "mean_difference": 0.233, "mean_absolute_difference_as_percent_of_the_mean_size": 39.8, "mean_absolute_difference_in_changes_between_members_as_percent_of_their_mean_size": null}, "TASK against HSE06": {"on_each_member's_sign": {"agree": 3, "disagree": 0}, "on_each_pair's_order": {"agree": 0, "disagree": 0, "too_close_to_tell": 3}, "mean_difference": -0.137, "mean_absolute_difference_as_percent_of_the_mean_size": 23.3, "mean_absolute_difference_in_changes_between_members_as_percent_of_their_mean_size": null}, "r²SCAN against HSE06": {"on_each_member's_sign": {"agree": 3, "disagree": 0}, "on_each_pair's_order": {"agree": 0, "disagree": 0, "too_close_to_tell": 3}, "mean_difference": -0.25, "mean_absolute_difference_as_percent_of_the_mean_size": 42.6, "mean_absolute_difference_in_changes_between_members_as_percent_of_their_mean_size": null}}}, {"quantity": "the level 0/−1, in eV over the valence edge of In₀.₅Ga₀.₅As", "methods_and_checks": ["Plane-wave PAW DFT, with waves that fade out about a cutoff of 510 eV and end at 561, the one k-point (¼, ¼, ¼) and 0.01 eV of Gaussian smearing. The meta-GGA r²SCAN and the screened hybrid HSE06 each relaxed all the atoms, at a fixed lattice. Each cell is a periodic stack of 200 to 350 atoms or so, and a charge's images are corrected for in a model of layered dielectrics. Each charge has the lowest form that a search found near that site with the charge kept at the defect. Where a level lies outside the stack's gap, one of its charges is only metastable, and may lie several eV over a form that gives its carrier to the bands. A layer's band edges are calculated apart, in the same functional on a k-mesh, and lined up by the potential at its inner atoms. They are the bulk material's, and lack a thin layer's confinement, though a monolayer's are those of the lone sheet. A crystal's have r²SCAN's shift from spin–orbit coupling, which nothing else has, and a glass's lie in the tails of its bands. Against 10 measured levels of dangling bonds at Si and SiC under SiO₂, HSE06 was 0.58 eV off on average (28% of the gap). That failed our check, as it did no better between like cases than predicting no change. On Si its +1/0 levels were on average 0.31 eV too low (28%), and its 0/−1 levels 0.13 eV too high (12%). On SiC those of a C adatom over a second-layer C, which may not be the measured centre, were 2.01 eV too high (62%). Against 46 measured levels of main-group defects in bulk crystals, placed in the middle of such stacks' channels, HSE06 gave a value for 43, and was 0.13 eV off on average (7% of the gap). That missed our marks, but beat predicting no change between like cases. Against 24 measured levels of transition metals placed likewise, HSE06 was 0.18 eV off on average (13% of the gap). That passed our check. Against 7 measured valence offsets of heterojunctions, HSE06 was 0.12 eV off on average (23% of their size). That missed our marks, but beat predicting no change between like cases. HSE06's isotropic hyperfine couplings were a median of 22% from 9 measured ones. That missed our marks, but beat predicting no change between like cases."], "members": [{"member": "2.3 Å into the InP from interface 1, the (001) interface of In₀.₅Ga₀.₅As under InP (at P114, which was bonded to four In)", "note": "In HSE06 these two charges are never the lowest together."}, {"member": "5.2 Å into the InP from interface 1, the (001) interface of In₀.₅Ga₀.₅As under InP (at P130, which was bonded to four In)", "note": "In HSE06 these two charges are never the lowest together.", "HSE06": 0.49, "HISS": 0.75, "TASK": 0.36, "r²SCAN": 0.26}, {"member": "8.2 Å into the InP from interface 1, the (001) interface of In₀.₅Ga₀.₅As under InP (at P146, which was bonded to four In)", "note": "In HSE06 these two charges are never the lowest together.", "HSE06": 0.49, "HISS": 0.73, "TASK": 0.35, "r²SCAN": 0.26}]}, {"quantity": "the formation energy of charge +3, in eV, with atoms exchanged with their elements and the Fermi level at the valence edge of In₀.₅Ga₀.₅As", "methods_and_checks": ["Plane-wave PAW DFT, with waves that fade out about a cutoff of 510 eV and end at 561, the one k-point (¼, ¼, ¼) and 0.01 eV of Gaussian smearing. The meta-GGA r²SCAN and the screened hybrid HSE06 each relaxed all the atoms, at a fixed lattice. Each cell is a periodic stack of 200 to 350 atoms or so, and a charge's images are corrected for in a model of layered dielectrics. Each charge has the lowest form that a search found near that site with the charge kept at the defect. Where a level lies outside the stack's gap, one of its charges is only metastable, and may lie several eV over a form that gives its carrier to the bands. A layer's band edges are calculated apart, in the same functional on a k-mesh, and lined up by the potential at its inner atoms. They are the bulk material's, and lack a thin layer's confinement, though a monolayer's are those of the lone sheet. A crystal's have r²SCAN's shift from spin–orbit coupling, which nothing else has, and a glass's lie in the tails of its bands. Against 10 measured levels of dangling bonds at Si and SiC under SiO₂, HSE06 was 0.58 eV off on average (28% of the gap). That failed our check, as it did no better between like cases than predicting no change. On Si its +1/0 levels were on average 0.31 eV too low (28%), and its 0/−1 levels 0.13 eV too high (12%). On SiC those of a C adatom over a second-layer C, which may not be the measured centre, were 2.01 eV too high (62%). Against 46 measured levels of main-group defects in bulk crystals, placed in the middle of such stacks' channels, HSE06 gave a value for 43, and was 0.13 eV off on average (7% of the gap). That missed our marks, but beat predicting no change between like cases. Against 24 measured levels of transition metals placed likewise, HSE06 was 0.18 eV off on average (13% of the gap). That passed our check. Against 7 measured valence offsets of heterojunctions, HSE06 was 0.12 eV off on average (23% of their size). That missed our marks, but beat predicting no change between like cases. HSE06's isotropic hyperfine couplings were a median of 22% from 9 measured ones. That missed our marks, but beat predicting no change between like cases."], "members": [{"member": "2.3 Å into the InP from interface 1, the (001) interface of In₀.₅Ga₀.₅As under InP (at P114, which was bonded to four In)", "HSE06": 2.76, "HISS": 2.62, "r²SCAN": 3.45}, {"member": "5.2 Å into the InP from interface 1, the (001) interface of In₀.₅Ga₀.₅As under InP (at P130, which was bonded to four In)", "HSE06": 2.85, "HISS": 2.72, "r²SCAN": 3.53}], "agreement": {"margin": 0.05, "all methods": {"on_each_member's_sign": {"agree": 2, "disagree": 0}, "on_each_pair's_order": {"agree": 1, "disagree": 0}}, "HISS against HSE06": {"on_each_member's_sign": {"agree": 2, "disagree": 0}, "on_each_pair's_order": {"agree": 1, "disagree": 0}, "mean_difference": -0.135, "mean_absolute_difference_as_percent_of_the_mean_size": 4.8, "mean_absolute_difference_in_changes_between_members_as_percent_of_their_mean_size": 11.1}, "r²SCAN against HSE06": {"on_each_member's_sign": {"agree": 2, "disagree": 0}, "on_each_pair's_order": {"agree": 1, "disagree": 0}, "mean_difference": 0.685, "mean_absolute_difference_as_percent_of_the_mean_size": 24.4, "mean_absolute_difference_in_changes_between_members_as_percent_of_their_mean_size": 11.1}}}, {"quantity": "the formation energy of charge +2, in eV, with atoms exchanged with their elements and the Fermi level at the valence edge of In₀.₅Ga₀.₅As", "methods_and_checks": ["Plane-wave PAW DFT, with waves that fade out about a cutoff of 510 eV and end at 561, the one k-point (¼, ¼, ¼) and 0.01 eV of Gaussian smearing. The meta-GGA r²SCAN and the screened hybrid HSE06 each relaxed all the atoms, at a fixed lattice. Each cell is a periodic stack of 200 to 350 atoms or so, and a charge's images are corrected for in a model of layered dielectrics. Each charge has the lowest form that a search found near that site with the charge kept at the defect. Where a level lies outside the stack's gap, one of its charges is only metastable, and may lie several eV over a form that gives its carrier to the bands. A layer's band edges are calculated apart, in the same functional on a k-mesh, and lined up by the potential at its inner atoms. They are the bulk material's, and lack a thin layer's confinement, though a monolayer's are those of the lone sheet. A crystal's have r²SCAN's shift from spin–orbit coupling, which nothing else has, and a glass's lie in the tails of its bands. Against 10 measured levels of dangling bonds at Si and SiC under SiO₂, HSE06 was 0.58 eV off on average (28% of the gap). That failed our check, as it did no better between like cases than predicting no change. On Si its +1/0 levels were on average 0.31 eV too low (28%), and its 0/−1 levels 0.13 eV too high (12%). On SiC those of a C adatom over a second-layer C, which may not be the measured centre, were 2.01 eV too high (62%). Against 46 measured levels of main-group defects in bulk crystals, placed in the middle of such stacks' channels, HSE06 gave a value for 43, and was 0.13 eV off on average (7% of the gap). That missed our marks, but beat predicting no change between like cases. Against 24 measured levels of transition metals placed likewise, HSE06 was 0.18 eV off on average (13% of the gap). That passed our check. Against 7 measured valence offsets of heterojunctions, HSE06 was 0.12 eV off on average (23% of their size). That missed our marks, but beat predicting no change between like cases. HSE06's isotropic hyperfine couplings were a median of 22% from 9 measured ones. That missed our marks, but beat predicting no change between like cases."], "members": [{"member": "2.3 Å into the InP from interface 1, the (001) interface of In₀.₅Ga₀.₅As under InP (at P114, which was bonded to four In)", "HSE06": 2.75, "HISS": 2.76, "r²SCAN": 3.17}, {"member": "5.2 Å into the InP from interface 1, the (001) interface of In₀.₅Ga₀.₅As under InP (at P130, which was bonded to four In)", "HSE06": 2.81, "HISS": 2.82, "r²SCAN": 3.22}], "agreement": {"margin": 0.05, "all methods": {"on_each_member's_sign": {"agree": 2, "disagree": 0}, "on_each_pair's_order": {"agree": 0, "disagree": 0, "too_close_to_tell": 1}}, "HISS against HSE06": {"on_each_member's_sign": {"agree": 2, "disagree": 0}, "on_each_pair's_order": {"agree": 1, "disagree": 0}, "mean_difference": 0.01, "mean_absolute_difference_as_percent_of_the_mean_size": 0.4, "mean_absolute_difference_in_changes_between_members_as_percent_of_their_mean_size": 0.0}, "r²SCAN against HSE06": {"on_each_member's_sign": {"agree": 2, "disagree": 0}, "on_each_pair's_order": {"agree": 0, "disagree": 0, "too_close_to_tell": 1}, "mean_difference": 0.415, "mean_absolute_difference_as_percent_of_the_mean_size": 14.9, "mean_absolute_difference_in_changes_between_members_as_percent_of_their_mean_size": 16.7}}}, {"quantity": "the formation energy of charge +1, in eV, with atoms exchanged with their elements and the Fermi level at the valence edge of In₀.₅Ga₀.₅As", "methods_and_checks": ["Plane-wave PAW DFT, with waves that fade out about a cutoff of 510 eV and end at 561, the one k-point (¼, ¼, ¼) and 0.01 eV of Gaussian smearing. The meta-GGA r²SCAN and the screened hybrid HSE06 each relaxed all the atoms, at a fixed lattice. Each cell is a periodic stack of 200 to 350 atoms or so, and a charge's images are corrected for in a model of layered dielectrics. Each charge has the lowest form that a search found near that site with the charge kept at the defect. Where a level lies outside the stack's gap, one of its charges is only metastable, and may lie several eV over a form that gives its carrier to the bands. A layer's band edges are calculated apart, in the same functional on a k-mesh, and lined up by the potential at its inner atoms. They are the bulk material's, and lack a thin layer's confinement, though a monolayer's are those of the lone sheet. A crystal's have r²SCAN's shift from spin–orbit coupling, which nothing else has, and a glass's lie in the tails of its bands. Against 10 measured levels of dangling bonds at Si and SiC under SiO₂, HSE06 was 0.58 eV off on average (28% of the gap). That failed our check, as it did no better between like cases than predicting no change. On Si its +1/0 levels were on average 0.31 eV too low (28%), and its 0/−1 levels 0.13 eV too high (12%). On SiC those of a C adatom over a second-layer C, which may not be the measured centre, were 2.01 eV too high (62%). Against 46 measured levels of main-group defects in bulk crystals, placed in the middle of such stacks' channels, HSE06 gave a value for 43, and was 0.13 eV off on average (7% of the gap). That missed our marks, but beat predicting no change between like cases. Against 24 measured levels of transition metals placed likewise, HSE06 was 0.18 eV off on average (13% of the gap). That passed our check. Against 7 measured valence offsets of heterojunctions, HSE06 was 0.12 eV off on average (23% of their size). That missed our marks, but beat predicting no change between like cases. HSE06's isotropic hyperfine couplings were a median of 22% from 9 measured ones. That missed our marks, but beat predicting no change between like cases."], "members": [{"member": "2.3 Å into the InP from interface 1, the (001) interface of In₀.₅Ga₀.₅As under InP (at P114, which was bonded to four In)", "HSE06": 2.28, "HISS": 2.51, "r²SCAN": 2.47}, {"member": "5.2 Å into the InP from interface 1, the (001) interface of In₀.₅Ga₀.₅As under InP (at P130, which was bonded to four In)", "HSE06": 2.37, "HISS": 2.61, "r²SCAN": 2.56}, {"member": "8.2 Å into the InP from interface 1, the (001) interface of In₀.₅Ga₀.₅As under InP (at P146, which was bonded to four In)", "HSE06": 2.4, "HISS": 2.64, "r²SCAN": 2.59}], "agreement": {"margin": 0.05, "all methods": {"on_each_member's_sign": {"agree": 3, "disagree": 0}, "on_each_pair's_order": {"agree": 2, "disagree": 0, "too_close_to_tell": 1}}, "HISS against HSE06": {"on_each_member's_sign": {"agree": 3, "disagree": 0}, "on_each_pair's_order": {"agree": 2, "disagree": 0, "too_close_to_tell": 1}, "mean_difference": 0.237, "mean_absolute_difference_as_percent_of_the_mean_size": 10.1, "mean_absolute_difference_in_changes_between_members_as_percent_of_their_mean_size": 8.3}, "r²SCAN against HSE06": {"on_each_member's_sign": {"agree": 3, "disagree": 0}, "on_each_pair's_order": {"agree": 2, "disagree": 0, "too_close_to_tell": 1}, "mean_difference": 0.19, "mean_absolute_difference_as_percent_of_the_mean_size": 8.1, "mean_absolute_difference_in_changes_between_members_as_percent_of_their_mean_size": 0.0}}}, {"quantity": "the formation energy of charge 0, in eV, with atoms exchanged with their elements", "methods_and_checks": ["Plane-wave PAW DFT, with waves that fade out about a cutoff of 510 eV and end at 561, the one k-point (¼, ¼, ¼) and 0.01 eV of Gaussian smearing. The meta-GGA r²SCAN and the screened hybrid HSE06 each relaxed all the atoms, at a fixed lattice. Each cell is a periodic stack of 200 to 350 atoms or so, and a charge's images are corrected for in a model of layered dielectrics. Each charge has the lowest form that a search found near that site with the charge kept at the defect. Where a level lies outside the stack's gap, one of its charges is only metastable, and may lie several eV over a form that gives its carrier to the bands. A layer's band edges are calculated apart, in the same functional on a k-mesh, and lined up by the potential at its inner atoms. They are the bulk material's, and lack a thin layer's confinement, though a monolayer's are those of the lone sheet. A crystal's have r²SCAN's shift from spin–orbit coupling, which nothing else has, and a glass's lie in the tails of its bands. Against 10 measured levels of dangling bonds at Si and SiC under SiO₂, HSE06 was 0.58 eV off on average (28% of the gap). That failed our check, as it did no better between like cases than predicting no change. On Si its +1/0 levels were on average 0.31 eV too low (28%), and its 0/−1 levels 0.13 eV too high (12%). On SiC those of a C adatom over a second-layer C, which may not be the measured centre, were 2.01 eV too high (62%). Against 46 measured levels of main-group defects in bulk crystals, placed in the middle of such stacks' channels, HSE06 gave a value for 43, and was 0.13 eV off on average (7% of the gap). That missed our marks, but beat predicting no change between like cases. Against 24 measured levels of transition metals placed likewise, HSE06 was 0.18 eV off on average (13% of the gap). That passed our check. Against 7 measured valence offsets of heterojunctions, HSE06 was 0.12 eV off on average (23% of their size). That missed our marks, but beat predicting no change between like cases. HSE06's isotropic hyperfine couplings were a median of 22% from 9 measured ones. That missed our marks, but beat predicting no change between like cases."], "members": [{"member": "2.3 Å into the InP from interface 1, the (001) interface of In₀.₅Ga₀.₅As under InP (at P114, which was bonded to four In)", "HSE06": 2.94, "HISS": 3.4, "r²SCAN": 2.86}, {"member": "5.2 Å into the InP from interface 1, the (001) interface of In₀.₅Ga₀.₅As under InP (at P130, which was bonded to four In)", "HSE06": 3.06, "HISS": 3.51, "r²SCAN": 2.97}, {"member": "8.2 Å into the InP from interface 1, the (001) interface of In₀.₅Ga₀.₅As under InP (at P146, which was bonded to four In)", "HSE06": 3.08, "HISS": 3.54, "r²SCAN": 2.99}], "agreement": {"margin": 0.05, "all methods": {"on_each_member's_sign": {"agree": 3, "disagree": 0}, "on_each_pair's_order": {"agree": 2, "disagree": 0, "too_close_to_tell": 1}}, "HISS against HSE06": {"on_each_member's_sign": {"agree": 3, "disagree": 0}, "on_each_pair's_order": {"agree": 2, "disagree": 0, "too_close_to_tell": 1}, "mean_difference": 0.457, "mean_absolute_difference_as_percent_of_the_mean_size": 15.1, "mean_absolute_difference_in_changes_between_members_as_percent_of_their_mean_size": 7.1}, "r²SCAN against HSE06": {"on_each_member's_sign": {"agree": 3, "disagree": 0}, "on_each_pair's_order": {"agree": 2, "disagree": 0, "too_close_to_tell": 1}, "mean_difference": -0.0867, "mean_absolute_difference_as_percent_of_the_mean_size": 2.9, "mean_absolute_difference_in_changes_between_members_as_percent_of_their_mean_size": 7.1}}}, {"quantity": "the formation energy of charge −1, in eV, with atoms exchanged with their elements and the Fermi level at the valence edge of In₀.₅Ga₀.₅As", "methods_and_checks": ["Plane-wave PAW DFT, with waves that fade out about a cutoff of 510 eV and end at 561, the one k-point (¼, ¼, ¼) and 0.01 eV of Gaussian smearing. The meta-GGA r²SCAN and the screened hybrid HSE06 each relaxed all the atoms, at a fixed lattice. Each cell is a periodic stack of 200 to 350 atoms or so, and a charge's images are corrected for in a model of layered dielectrics. Each charge has the lowest form that a search found near that site with the charge kept at the defect. Where a level lies outside the stack's gap, one of its charges is only metastable, and may lie several eV over a form that gives its carrier to the bands. A layer's band edges are calculated apart, in the same functional on a k-mesh, and lined up by the potential at its inner atoms. They are the bulk material's, and lack a thin layer's confinement, though a monolayer's are those of the lone sheet. A crystal's have r²SCAN's shift from spin–orbit coupling, which nothing else has, and a glass's lie in the tails of its bands. Against 10 measured levels of dangling bonds at Si and SiC under SiO₂, HSE06 was 0.58 eV off on average (28% of the gap). That failed our check, as it did no better between like cases than predicting no change. On Si its +1/0 levels were on average 0.31 eV too low (28%), and its 0/−1 levels 0.13 eV too high (12%). On SiC those of a C adatom over a second-layer C, which may not be the measured centre, were 2.01 eV too high (62%). Against 46 measured levels of main-group defects in bulk crystals, placed in the middle of such stacks' channels, HSE06 gave a value for 43, and was 0.13 eV off on average (7% of the gap). That missed our marks, but beat predicting no change between like cases. Against 24 measured levels of transition metals placed likewise, HSE06 was 0.18 eV off on average (13% of the gap). That passed our check. Against 7 measured valence offsets of heterojunctions, HSE06 was 0.12 eV off on average (23% of their size). That missed our marks, but beat predicting no change between like cases. HSE06's isotropic hyperfine couplings were a median of 22% from 9 measured ones. That missed our marks, but beat predicting no change between like cases."], "members": [{"member": "2.3 Å into the InP from interface 1, the (001) interface of In₀.₅Ga₀.₅As under InP (at P114, which was bonded to four In)", "HSE06": 3.45, "HISS": 4.16, "r²SCAN": 3.15}, {"member": "5.2 Å into the InP from interface 1, the (001) interface of In₀.₅Ga₀.₅As under InP (at P130, which was bonded to four In)", "HSE06": 3.55, "HISS": 4.26, "r²SCAN": 3.24}, {"member": "8.2 Å into the InP from interface 1, the (001) interface of In₀.₅Ga₀.₅As under InP (at P146, which was bonded to four In)", "HSE06": 3.57, "HISS": 4.27, "r²SCAN": 3.25}], "agreement": {"margin": 0.05, "all methods": {"on_each_member's_sign": {"agree": 3, "disagree": 0}, "on_each_pair's_order": {"agree": 2, "disagree": 0, "too_close_to_tell": 1}}, "HISS against HSE06": {"on_each_member's_sign": {"agree": 3, "disagree": 0}, "on_each_pair's_order": {"agree": 2, "disagree": 0, "too_close_to_tell": 1}, "mean_difference": 0.707, "mean_absolute_difference_as_percent_of_the_mean_size": 20.1, "mean_absolute_difference_in_changes_between_members_as_percent_of_their_mean_size": 8.3}, "r²SCAN against HSE06": {"on_each_member's_sign": {"agree": 3, "disagree": 0}, "on_each_pair's_order": {"agree": 2, "disagree": 0, "too_close_to_tell": 1}, "mean_difference": -0.31, "mean_absolute_difference_as_percent_of_the_mean_size": 8.8, "mean_absolute_difference_in_changes_between_members_as_percent_of_their_mean_size": 16.7}}}]}